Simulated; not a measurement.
{"formula": "Ca3Cu2Zn2P4", "space_group": "P-3m1", "property": "surface energy and band edges", "of": {"face": "(0 0 0 1)", "termination": "Zn, with P at 0.70 Å beneath it as cut"}, "method": {"name": "r²SCAN on a slab, with HSE06 for the band edges that are marked so", "program": "dft", "known_error": "In our tests on ten faces, ionisation energies were on average 0.4 eV off in HSE06 and 0.8 in r²SCAN, and up to 1.1 and 1.7 too low (MgO), and seven faces' affinities 0.3 and 0.4 eV off on average, and up to 0.9 and 1.2; the surface energy is untested."}, "notes": ["The cut breaks 21.5 Zn–Zn (2.95 Å) and 14.3 Zn–P (2.52 Å) bonds per nm², for the two new faces together.", "The Zn–Zn pairs were taken for bonds by their distances alone. Here those atoms are at most weakly bonded to each other, so those pairs are better read as contacts.", "The slab is bare and stoichiometric. A learned potential (PET-OMat) chose its cut and starting positions, from which r²SCAN relaxed it, with its middle held. A reconstruction may have been missed."], "caution": "The crystal's structure or ground state is in some doubt; see the notes after the results.", "values": {"surface_energy_J_per_m2": 0.58, "ionisation_energy_eV": 3.68, "electron_affinity_eV": 3.5, "ionisation_energy_hse06_eV": 3.83, "electron_affinity_hse06_eV": 3.18, "gap_at_face_eV": 0.18, "tensile_surface_stress_averaged_over_directions_N_per_m": 0.8, "outer_atoms_move_out_from_slab_middle_A": {"Zn": -0.23}}, "structure": {"cell": {"a": 4.014, "c": 14.674}, "sites": [["Ca", "1a", 0, 0, 0], ["Ca", "2c", 0, 0, 0.268], ["Cu", "2d", "1/3", "2/3", 0.1352], ["Zn", "2d", "1/3", "2/3", 0.562], ["P", "2d", "1/3", "2/3", 0.3903], ["P", "2d", "1/3", "2/3", 0.8658]], "relaxed_in": "r²SCAN", "starting_structure": "a measured one from the Crystallography Open Database", "slab": {"atoms": 22, "thickness_A": 29.3, "surface_cell": {"a": 4.01, "b": 4.01, "gamma": 120.0}}}, "ground_state": {"method": "r²SCAN", "program": "dft", "energy_above_hull_meV_per_atom": 0, "magnetic_order": "none"}, "notes_on_the_results": {"notes": ["The remaining notes are on the crystal's structure and ground state.", "In r²SCAN, a gap as narrow as this crystal's is often half the real one, or less."]}, "run_times": {"this_property": ["The learned potential PET-OMat, first guess at the structure, which DFT may not use (11 atoms): 9 s on 4 vCPUs (Intel Xeon).", "The learned potential PET-OMat, screening and relaxations of candidate slabs, 3 runs (at most 128 atoms): from 71 s (1 face) to 3.5 min (13 faces) on 16 vCPUs (AMD EPYC), summing to 6.0 min.", "r²SCAN relaxation in a fixed cell (11 atoms, 36 k-points, cell with vacuum, 3 steps): 13 s on 4 vCPUs (AMD EPYC).", "r²SCAN relaxation in a fixed cell, 6 runs (cell with vacuum): from 9 s (22 atoms, 36 k-points, 2 steps) to 2.3 min (66 atoms, 27 k-points, 5 steps) on 16 vCPUs (AMD EPYC), summing to 6.5 min.", "r²SCAN single point, 6 runs: from 7 s (11 atoms, 16 k-points, cell with vacuum) to 34 s (44 atoms, 4 k-points, cell with vacuum) on 4 vCPUs (AMD EPYC), summing to 1.7 min.", "r²SCAN single point, 6 runs: from 28 s (44 atoms, 10 k-points, cell with vacuum) to 2.3 min (66 atoms, 56 k-points, cell with vacuum) on 16 vCPUs (AMD EPYC), summing to 6.8 min.", "r²SCAN single point with band energies, 2 runs (cell with vacuum): 11 s (22 atoms, 49 k-points, bands at 16 k-points) and 93 s (66 atoms, 14 k-points, bands at 14 k-points) on 16 vCPUs (AMD EPYC).", "r²SCAN single point with band energies (11 atoms, 98 k-points, bands at 1 k-point): 9 s on 4 vCPUs (AMD EPYC).", "HSE06 single point with band energies (11 atoms, 98 k-points, bands at 1 k-point): 27 s on 16 vCPUs (AMD EPYC).", "HSE06 single point, 3 runs (cell with vacuum): from 27 s (11 atoms, 16 k-points) to 3.7 h (44 atoms, 10 k-points) on 16 vCPUs (AMD EPYC), summing to 4.1 h.", "Together these used 72 vCPU-hours.", "These runs were for 3 cuts of its faces together."]}}